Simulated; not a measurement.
{"formula": "Na3Fe(PO4)2", "space_group": "C2/c", "property": "dielectric response", "method": {"name": "r²SCAN+U (U = 2.5 eV on Fe) finite displacements for the vibrations and the Born charges, by forces and Berry phases, and HSE06 perturbation theory for the electronic permittivity, at 0 K, in its magnetic order", "program": "dft", "known_error": "In our tests of this method on magnetic insulators in which HSE06 gave a value, most of them with a U, the electronic permittivity was typically 5% from the measured one (12 crystals, whose mean errors reached 10%), and the static one typically 7% (15, many measured at room temperature, whose mean errors reached 21%)."}, "notes": ["Perturbation theory here doesn't take r²SCAN with spin, so the electronic permittivity is HSE06's, on the same structure.", "The indices and the reflectance, at normal incidence, hold well below the gap and above the vibrations, and the polarisability is by Clausius and Mossotti's relation. A single permittivity is a mean over directions, and the single index and the reflectance follow from the mean electronic permittivity. The principal indices are listed lowest first, and the birefringence is their spread.", "Tensors have x along a and y in the plane of a and b, and a Born tensor is that of the atom at its site's listed position, with a row for each direction of the field. An element's sites are numbered in the structure's order.", "The listed frequencies are harmonic, at Γ and transverse, with each degenerate set given once. Stability away from Γ wasn't calculated.", "The remaining notes are on the crystal's structure and ground state.", "In our tests on oxides, the gap in r²SCAN with a U missed measured ones by 0.5 eV on average, and was about as often too wide as too narrow.", "r²SCAN+U can choose the wrong magnetic order, or give one to a crystal that really has none."], "values": {"static_permittivity": 10.8, "electronic_permittivity": 2.9, "ionic_permittivity": 7.88, "refractive_index": 1.7, "principal_refractive_indices": [1.643, 1.721, 1.738], "birefringence": 0.095, "reflectance_below_the_gap": 0.067, "electronic_polarisability_Å3_per_formula_unit": 14.6, "static_permittivity_tensor": [[13.8, 0, -3.14], [0, 9.24, 0], [-3.14, 0, 9.28]], "electronic_permittivity_tensor": [[3.02, 0, 0.01], [0, 2.96, 0], [0.01, 0, 2.7]], "born_charges_e": [{"site": "Na1", "mean": 1.15, "tensor": [[1.08, 0, 0.01], [0, 1.06, 0], [0.04, 0, 1.33]]}, {"site": "Na2", "mean": 1.1, "tensor": [[1.09, -0.01, 0.02], [-0.01, 1.08, -0.01], [-0.01, 0.06, 1.11]]}, {"site": "Fe", "mean": 3.8, "tensor": [[4.32, 0.02, 0.23], [-0.36, 4.18, -0.54], [0.01, 0.37, 2.91]]}, {"site": "P", "mean": 3.77, "tensor": [[4.09, -0.31, -0.18], [0.12, 3.93, 0.67], [0.05, -0.42, 3.29]]}, {"site": "O1", "mean": -1.89, "tensor": [[-1.79, -0.77, 0.28], [-0.76, -2.42, 0.32], [0.19, 0.33, -1.44]]}, {"site": "O2", "mean": -1.87, "tensor": [[-1.68, -0.85, 0.57], [-0.75, -2.44, 0.86], [0.37, 0.59, -1.5]]}, {"site": "O3", "mean": -1.64, "tensor": [[-1.31, -0.04, 0.01], [0.02, -1.45, -0.2], [0, -0.5, -2.17]]}, {"site": "O4", "mean": -1.94, "tensor": [[-3.1, 0.16, -0.82], [0.1, -1.32, -0.07], [-0.63, -0.01, -1.4]]}], "infrared_active_frequencies_cm-1": [58, 66, 101, 111, 150, 152, 161, 167, 169, 180, 193, 193, 206, 215, 232, 239, 248, 248, 265, 267, 271, 275, 337, 366, 400, 405, 455, 457, 543, 549, 560, 571, 607, 620, 937, 938, 953, 955, 999, 1013, 1100, 1158], "permittivity_that_each_adds": [0.01, 1.31, 0.8, 0.03, 0.15, 0.01, 0.82, 0.05, 0.07, 0.0, 0.09, 0.22, 0.57, 0.0, 0.03, 0.04, 0.14, 0.12, 0.36, 1.05, 0.64, 0.1, 0.23, 0.04, 0.0, 0.02, 0.0, 0.04, 0.03, 0.05, 0.03, 0.02, 0.05, 0.01, 0.18, 0.05, 0.13, 0.03, 0.07, 0.17, 0.1, 0.0], "other_optical_frequencies_cm-1": [88, 107, 125, 133, 144, 146, 155, 160, 172, 186, 203, 212, 218, 222, 226, 236, 249, 262, 262, 332, 337, 432, 435, 452, 454, 555, 556, 565, 570, 593, 599, 938, 939, 960, 960, 1000, 1000, 1156, 1175], "highest_polar_longitudinal_frequency_cm-1": 1180}, "structure": {"cell": {"a": 9.087, "b": 5.032, "c": 13.806, "beta": 91.54}, "sites": [["Na", "4e", 0, 0.0514, 0.25], ["Na", "8f", 0.1694, 0.4554, 0.633], ["Fe", "4a", 0, 0, 0], ["P", "8f", 0.1692, 0.4782, 0.8865], ["O", "8f", 0.0759, 0.2185, 0.8839], ["O", "8f", 0.1105, 0.3298, 0.4634], ["O", "8f", 0.1669, 0.3851, 0.2888], ["O", "8f", 0.1698, 0.1029, 0.0858]], "relaxed_in": "r²SCAN+U (U = 2.5 eV on Fe)", "starting_structure": "a calculated one from the Materials Project"}, "ground_state": {"method": "r²SCAN+U", "program": "dft", "energy_above_hull_meV_per_atom": 0, "magnetic_order": "antiferromagnetic"}, "notes_on_the_results": {"notes": ["Of the 7.88 that the ions add to the mean permittivity, 1.31 comes from the vibration at 66 cm⁻¹ (kinetic energy 35% O, 29% Na, 20% Fe and 15% P), 1.05 from that at 267 cm⁻¹ (41% O, 30% Na and 24% Fe) and 0.82 from that at 161 cm⁻¹ (79% Na and 18% O). The polar vibrations' mean frequency, weighted by what each adds and taken over inverse squares, is 127 cm⁻¹.", "The lowest optical vibration's kinetic energy is 45% O, 25% Fe, 19% P and 10% Na, and the highest one's 59% O and 41% P.", "The structure's symmetry forbids piezoelectricity.", "For comparison, the crystal was relaxed again and calculated wholly in PBEsol, with a U of 3.5 eV on Fe. Its volume there is 0.9% larger. Its gap on the k-mesh is then 2.15 eV. That gives a mean electronic permittivity of 3.40 and a static one of 12.3, with the lowest vibration at 56 cm⁻¹. That relaxation, and any run in PBEsol with phonons or Berry phases, count in this record's times, but not in its values."]}, "run_times": {"this_property": ["r²SCAN+U finite-difference Γ-point phonons with their ground state (56 atoms, 24 k-points, spin-polarised): 15 min on 16 vCPUs (AMD EPYC).", "r²SCAN+U single point with Berry-phase polarisation, 43 runs (56 atoms, 72 k-points, spin-polarised): 26 s to 2.2 min each on 16 vCPUs, summing to 71 min.", "HSE06 single point (56 atoms, 8 k-points, spin-polarised): 96 s on 16 vCPUs (AMD EPYC).", "HSE06 DFPT permittivity and Born charges with their ground state (56 atoms, 8 k-points, further k-points of its own for the field's response, spin-polarised): 8.8 min on 32 vCPUs (AMD EPYC).", "PBEsol+U single point, 2 runs (56 atoms, spin-polarised): 13 s (16 k-points) and 21 s (60 k-points) on 16 vCPUs (AMD EPYC).", "PBEsol+U relaxation (56 atoms, 16 k-points, spin-polarised, 5 steps): 18 s on 16 vCPUs (AMD EPYC).", "PBEsol+U single point with band energies, 2 runs (56 atoms, 60 k-points, spin-polarised): 35 s (bands at 20 k-points) and 76 s (bands at 56 k-points) on 16 vCPUs (AMD EPYC).", "PBEsol+U DFPT Γ-point phonons, permittivity and Born charges with their ground state (56 atoms, 24 k-points, further k-points of its own for the field's response, spin-polarised): 8.0 min on 16 vCPUs (AMD EPYC).", "Together these used 31 vCPU-hours."]}}